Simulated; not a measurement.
{"formula": "Au4SnSb3", "space_group": "Pm-3m", "property": "relaxed structure and formation energy", "method": {"name": "r²SCAN", "program": "dft", "known_error": "On compounds other than oxides and halides in our tests, it missed measured formation enthalpies by 0.06 eV per atom and volumes by 1.6% on average. Its competing phases and elements may have used any of our builds. Put on one zero, their energies agreed within 0.13 meV per atom in nine of ten, but about one magnetic run in fifty ended in another state."}, "notes": ["A learned potential took the relaxation's first steps, and DFT finished it. No distortion of lower symmetry was looked for, except any that an order of spins or orbitals brings, so the crystal may be unstable against one.", "The values with spin–orbit coupling rest on a further run, with no atom moved. All the others leave it out.", "The hull is built from a list of measured and predicted phases of these elements, in the same method. Most of those were relaxed by a learned potential and then loosely by DFT, which in a few left the potential's cell as it was.", "In our tests the cohesive energies of 22 transition metals missed by 0.4 eV per atom on average, and a compound carries its elements' errors in proportion.", "The states at the Fermi level are averaged over about 0.1 eV.", "A label such as Au1 counts that element's sites, in the structure's order.", "The formation energy is relative to fcc Au, grey Sn and rhombohedral Sb.", "Our list of phases has no other structure of this formula, so none was compared.", "r²SCAN puts grey tin, the reference for Sn, about 0.1 eV per atom too far below white tin, the metal (against the real difference in Mehl et al., arXiv:2010.07168). So a metal's formation energy can be about 0.1 eV too high for each Sn atom, as our fit to measured intermetallics also finds, with a wide scatter. That changes its energy above the hull only where elemental Sn is a competing phase."], "structure": {"cell": {"a": 5.699}, "sites": [["Au", "1a", 0, 0, 0], ["Au", "3c", 0, 0.5, 0.5], ["Sn", "1b", 0.5, 0.5, 0.5], ["Sb", "3d", 0.5, 0, 0]], "relaxed_in": "r²SCAN", "before_relaxation": {"source": "a calculated one from the Alexandria database", "space_group": "Pm-3m", "cell": {"a": 5.757}, "sites": [["Au", "1a", 0, 0, 0], ["Au", "3c", 0, 0.5, 0.5], ["Sn", "1b", 0.5, 0.5, 0.5], ["Sb", "3d", 0.5, 0, 0]]}}, "values": {"formation_energy_eV_per_atom": -0.041, "energy_above_hull_meV_per_atom": 25, "cohesive_energy_eV_per_atom": 3.11, "band_gap_eV": 0.0, "states_at_fermi_level_per_eV_per_atom": 0.42, "unenhanced_sommerfeld_coefficient_mJ_per_K2_per_mol_of_atoms": 0.99, "density_g_per_cm3": 11.41, "volume_Å3_per_atom": 23.14, "magnetic_order": "none", "formation_energy_with_spin_orbit_eV_per_atom": -0.039, "band_gap_with_spin_orbit_eV": 0.0, "states_at_fermi_level_with_spin_orbit_per_eV_per_atom": 0.42, "dimensions_of_bonding": 3, "is_polar": false, "nearest_neighbours_Å": {"Au–Sb": 2.85, "Au–Sn": 2.85}, "neighbours": {"Au1": "6 Sb at 2.85 Å [octahedron]", "Au2": "2 Sn at 2.85 Å and 4 Sb at 2.85 Å", "Sn": "6 Au at 2.85 Å [octahedron]", "Sb": "6 Au at 2.85 Å [octahedron]"}, "lowest_mixture_of_other_formulas": [{"formula": "AuSb2", "space_group": "Pa-3", "share_of_atoms": 0.562, "formation_energy_eV_per_atom": -0.059, "structure_is_from": "the Materials Project"}, {"formula": "AuSn", "space_group": "P6_3/mmc", "share_of_atoms": 0.25, "formation_energy_eV_per_atom": -0.13, "structure_is_from": "the Materials Project"}, {"formula": "Au", "share_of_atoms": 0.188}], "energy_above_that_mixture_meV_per_atom": 25}, "notes_on_the_results": {"notes": ["The relaxed crystal is itself among the listed phases, one from Alexandria.", "No lower state came from starting with parallel spins."]}, "run_times": {"relaxation_and_ground_state": ["The learned potential PET-MAD, first guess at the structure, which DFT may not use (8 atoms): 12 s on 4 vCPUs (Intel Xeon).", "r²SCAN single point, 5 runs (8 atoms): from 6 s (256 k-points, light settings) to 11 s (256 k-points, spin-polarised, light settings) on 4 vCPUs (AMD EPYC), summing to 42 s.", "r²SCAN relaxation (8 atoms, 256 k-points, 4 steps): 13 s on 4 vCPUs (AMD EPYC).", "r²SCAN single point with band energies (8 atoms, 256 k-points, bands at 55 k-points): 15 s on 4 vCPUs (AMD EPYC).", "r²SCAN single point with density of states (8 atoms, 5×5×5 k-mesh, 10×10×10 k-mesh for the density of states): 15 s on 4 vCPUs (AMD EPYC).", "r²SCAN+SOC single point with density of states (8 atoms, 5×5×5 k-mesh, 10×10×10 k-mesh for the density of states): 11 s on 16 vCPUs (AMD EPYC).", "Together these used 9.4 vCPU-minutes."]}}